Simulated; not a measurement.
{"subject": "A step of wet etching: the Si–Si bond of SiH(OSiH₃)(SiH₃)–SiH₃, attacked in water by water, helped by NH₃, with 3 further water molecules", "context": "The cluster is a free molecule that stands for one site of silicon's native oxide, with no lattice to hold it. The etchant is met in ammonia and the SC-1 clean. Clusters and etchants are crossed systematically, so this needn't be a workable etch, and one step's rate isn't a film's etch rate.", "cluster_smiles": "[SiH3]O[SiH:1]([SiH3])[SiH3:2]", "etchant_smiles": "[OH2:3].N", "numbered_atoms": "1 is the centre, 2 leaves it, and 3 or an atom like it attacks. Protons on N, O, S and halogens are free to move, so the names are of the starting forms.", "total_charge": 0, "method": {"search": "A learned potential (OrbMol-v2), with a correction for the solvent that we fitted to DFT, searched at random for the complexes, intermediates and saddles, with protons passing directly or by way of the other molecules. It kept only paths on which the named etchant breaks the named bond, though a water may bind the centre too, and which leave the cluster's other bonds whole. So an attack by another of the molecules, on another bond or on a capping group may be faster. Most of that search ran on a quicker network that we taught to copy the potential, which then refined the lowest. All structures are closed shells, so no path by way of radicals, or of the solid's own electrons and holes, was searched.", "structures_and_vibrations": "B3LYP-D4 in PySCF, in a C-PCM continuum of water with SMD's radii (but at least 2 Å for metals), then converged the lowest candidates, followed each saddle downhill to both its ends by relaxations in short steps, and gave the vibrations, by differences of its forces. Its basis is def2-SVP on H to F, and def2-TZVP on heavier atoms without the main groups' f functions, with diffuse functions on N, chalcogens and halogens. Every structure, vibration and energy here is from DFT or beyond. ", "energies": "Final energies are single points by PySCF, in the def2-TZVPD basis with density fitting, in SMD's continuum of water at 25 °C, with SMD18's radii for Br and I and at least 2 Å for each metal. Elements past Kr have def2's scalar-relativistic core potentials, and there is no other relativity, no spin–orbit coupling and no counterpoise correction. The second continuum is C-PCM, with 1.2 times the van der Waals radii (1.32 Å for H, and at least 2.4 Å for metals) and no surface tensions. The values in a vacuum are on the same structures. There most ions with two or more negative charges don't bind their last electrons, which only the basis holds in. CCSD(T) is a composite estimate of its basis limit in a vacuum, with ωB97M-V's solvation energy added: Hartree–Fock in quadruple zeta, MP2's correlation extrapolated from triple and quadruple zeta (both by PySCF), and Psi4's DLPNO-CCSD(T) less its local MP2 in triple zeta, with its normal cut-offs, but for a tight one on pairs and looser ones on triples. The bases are jun-cc-pV(n+d)Z for H, B to F and Al to Cl, cc-pwCVnZ for the d block, and aug-cc-pwCVnZ less its highest diffuse shell for the heavier p block, with core potentials from Cu on. The d block's outer cores and the heavier p block's d shells are correlated, and other cores are frozen. On 14 small reactions of ours, the local approximation was 0.014 eV (0.6% of their mean size) from canonical CCSD(T) on average, and at most 0.04 eV (3%), and bound every complex a little too weakly.", "charges_and_bond_orders": "Charges, Wiberg's bond orders (both in intrinsic atomic orbitals) and frontier levels are ωB97M-V's in SMD. Atoms are numbered by their lines in that point's own structure, and angles are in degrees.", "free_energies": "A free energy adds to each method's energy the zero-point and thermal terms of a rigid rotor and harmonic oscillator, with Grimme's free-rotor entropy for soft modes, at 1 mol/L. Each state is the lowest arrangement that was found for it, with no symmetry number or entropy of conformers, so values are for one bond. Changes of conformer and of hydrogen bonds, the moves of protons away from an intermediate's centre or within the reactants' and products' complexes, and a metal's uptake of water are all taken to be fast.", "barriers_and_rates": "The barrier is the largest rise in free energy along the path, from the separate reactants, their complex, or any intermediate that is reached before that rise's top. B3LYP-D4, with estimated thermal terms, judges which minima off the path are so reached. But where such a minimum seemed deep enough to raise the barrier, and its way in lay within about 30 kJ/mol of that top, ωB97M-V at 25 °C settles it for all methods. Every method's barrier is along the path that is lowest by ωB97M-V, which needn't be its own lowest. Rates are Eyring's, with no tunnelling or recrossing. The continuum is that of pure water at 25 °C at every temperature, which is a rough stand-in for a hot or concentrated bath, and its own entropy is counted in the energy. Bringing molecules together costs a gas's entropy here, so a barrier from the separate reactants probably grows too fast with temperature, by roughly 15 kJ/mol in 100 K, and these rates give no reliable activation energy."}, "known_errors": "These calculations missed their check against measurements, in every method. On 31 measured rates of molecules in water, ωB97M-V's barriers are 13 kJ/mol (17%) off on average, which is over a hundredfold in rate. It orders 49 of 53 clearly different pairs of molecules' rates rightly, but its differences are about as far off as the measured ones are large. Against 19 etch rates of Si, Ge and their compounds, each taken as one site's barrier, it's 27 kJ/mol (30%) off, and orders only 16 of 21 clear pairs rightly, so it doesn't predict selectivities. Its 22 activation energies are 30 kJ/mol (51%) too low on average. No molecule tested an oxidation, fluoride's attack on Si, or any bond of Si or Ge but Si–O, and nothing tested HfO₂, ZrO₂, a low-k film or any III–V compound but AlN. For Si–Si and Si–H bonds, ωB97M-V's barriers are 4 kJ/mol (5%) off on average against five etch rates of silicon, in baths with no oxidant. Water's own path also runs in such a bath, so a barrier above water's doesn't mean that this etchant slows the step. In our own tests, three new searches in place of the one, with an earlier and less thorough way of following them up, moved 102 barriers by 4 kJ/mol (6%) on average, 13 of them by over 10, and by at most 26. Converging and vibrating the structures again in a triple-zeta basis on every atom moved 21 smaller cases' barriers by 1.2 kJ/mol (1.4%) on average, and by at most 4. The forces leave out the grid's response. Adding it, on a finer grid, moved 34 structures' free energies by 0.3 kJ/mol on average (0.4% of a typical barrier), and by at most 3.", "separate_reactants": {"about": "The zero of every level is the cluster alone at 1 mol/L, and the etchant together with its waters at 1 mol/L, each in the continuum.", "cluster": {"centre": "Si3", "centre's_charge": 0.69, "centre's_neighbours": [{"atoms": "Si3–Si5", "group": "SiH₃, which leaves", "length_ang": 2.353, "bond_order": 0.96, "charge": 0.36}, {"atoms": "Si3–O2", "group": "O(Si)", "length_ang": 1.66, "bond_order": 0.72, "charge": -1.01, "hydrogen_bonds_accepted": 0, "angle_from_the_leaving_atom": 110}, {"atoms": "Si3–Si4", "group": "SiH₃", "length_ang": 2.354, "bond_order": 0.96, "charge": 0.35, "angle_from_the_leaving_atom": 111}, {"atoms": "Si3–H9", "group": "H", "length_ang": 1.487, "bond_order": 0.92, "charge": -0.14, "angle_from_the_leaving_atom": 110}], "highest_filled_eV": -9.36, "lowest_empty_eV": 0.817}, "etchant_with_its_waters": {"molecules": "NH₃ + 4 H₂O", "highest_filled_eV": -10.638, "imaginary_modes_counted_as_real_per_cm": ["34i"]}}, "mechanism": "associative: the centre takes a new group, and the bond breaks afterwards", "lowest_path_found": [{"point": "the reactants' complex", "molecules": "Si₄H₁₀O + NH₃ + 4 H₂O", "free_energy_at_25_C_kJ_per_mol": {"ωB97M-V": 34.3, "PBE0-D3(BJ)": 31.0, "r²SCAN-D4": 32.7, "LC-ωPBE-D3(BJ)": 32.7, "ωB97M-V in C-PCM": 41.3}, "energy_without_thermal_terms_by_ωB97M-V_kJ_per_mol": -27.4, "centre": "Si3", "centre's_charge": 0.65, "centre's_neighbours": [{"atoms": "Si3–Si5", "group": "SiH₃, which leaves", "length_ang": 2.355, "bond_order": 0.97, "charge": 0.36}, {"atoms": "Si3–O2", "group": "O(Si)", "length_ang": 1.674, "bond_order": 0.7, "charge": -0.99, "hydrogen_bonds_accepted": 1, "angle_from_the_leaving_atom": 111}, {"atoms": "Si3–Si4", "group": "SiH₃", "length_ang": 2.351, "bond_order": 0.97, "charge": 0.37, "angle_from_the_leaving_atom": 111}, {"atoms": "Si3–H14", "group": "H", "length_ang": 1.484, "bond_order": 0.92, "charge": -0.13, "angle_from_the_leaving_atom": 109}]}, {"point": "saddle 1", "what": "Between the two ends of its descents, Si3–O8 forms and H26 moves from O8 to N7.", "unstable_mode_per_cm": "770i", "that_mode_mostly_changes": ["O8–H26", "N7–H26"], "free_energy_at_25_C_kJ_per_mol": {"ωB97M-V": 44.3, "PBE0-D3(BJ)": 40.3, "r²SCAN-D4": 36.4, "LC-ωPBE-D3(BJ)": 41.7, "ωB97M-V in C-PCM": 46.9}, "energy_without_thermal_terms_by_ωB97M-V_kJ_per_mol": -10.1, "centre": "Si3", "centre's_charge": 0.68, "centre's_neighbours": [{"atoms": "Si3–Si5", "group": "SiH₃, which leaves", "length_ang": 2.343, "bond_order": 0.96, "charge": 0.36}, {"atoms": "Si3–O2", "group": "O(Si)", "length_ang": 1.709, "bond_order": 0.62, "charge": -1.03, "hydrogen_bonds_accepted": 0, "angle_from_the_leaving_atom": 105}, {"atoms": "Si3–Si4", "group": "SiH₃", "length_ang": 2.342, "bond_order": 0.96, "charge": 0.36, "angle_from_the_leaving_atom": 114}, {"atoms": "Si3–O8", "group": "OH", "length_ang": 2.466, "bond_order": 0.16, "charge": -0.83, "hydrogen_bonds_accepted": 2, "angle_from_the_leaving_atom": 78}, {"atoms": "Si3–H14", "group": "H", "length_ang": 1.477, "bond_order": 0.92, "charge": -0.14, "angle_from_the_leaving_atom": 115}], "other_changing_bonds": [{"atoms": "N7–H26", "length_ang": 1.239, "bond_order": 0.49}, {"atoms": "O8–H26", "length_ang": 1.27, "bond_order": 0.38}]}, {"point": "intermediate 1", "what": "an adduct", "molecules": "Si₄H₁₁O₂⁻ + NH₄⁺ + 3 H₂O", "free_energy_at_25_C_kJ_per_mol": {"ωB97M-V": 40.7, "PBE0-D3(BJ)": 40.3, "r²SCAN-D4": 38.7, "LC-ωPBE-D3(BJ)": 37.6, "ωB97M-V in C-PCM": 46.2}, "energy_without_thermal_terms_by_ωB97M-V_kJ_per_mol": -29.2, "centre": "Si3", "centre's_charge": 0.7, "centre's_neighbours": [{"atoms": "Si3–Si5", "group": "SiH₃, which leaves", "length_ang": 2.353, "bond_order": 0.95, "charge": 0.33}, {"atoms": "Si3–O2", "group": "O(Si)", "length_ang": 1.891, "bond_order": 0.42, "charge": -1.03, "hydrogen_bonds_accepted": 1, "angle_from_the_leaving_atom": 87}, {"atoms": "Si3–Si4", "group": "SiH₃", "length_ang": 2.354, "bond_order": 0.95, "charge": 0.34, "angle_from_the_leaving_atom": 120}, {"atoms": "Si3–O6", "group": "OH", "length_ang": 1.871, "bond_order": 0.46, "charge": -0.86, "hydrogen_bonds_accepted": 2, "angle_from_the_leaving_atom": 94}, {"atoms": "Si3–H14", "group": "H", "length_ang": 1.484, "bond_order": 0.9, "charge": -0.17, "angle_from_the_leaving_atom": 121}]}, {"point": "saddle 2", "what": "Between the two ends of its descents, Si3–Si5 breaks.", "unstable_mode_per_cm": "81i", "that_mode_mostly_changes": ["Si3–Si5"], "free_energy_at_25_C_kJ_per_mol": {"ωB97M-V": 51.9, "PBE0-D3(BJ)": 53.7, "r²SCAN-D4": 50.7, "LC-ωPBE-D3(BJ)": 64.2, "ωB97M-V in C-PCM": 60.8}, "energy_without_thermal_terms_by_ωB97M-V_kJ_per_mol": -18.1, "centre": "Si3", "centre's_charge": 1.08, "centre's_neighbours": [{"atoms": "Si3–Si5", "group": "SiH₃, which leaves", "length_ang": 2.963, "bond_order": 0.38, "charge": -0.15}, {"atoms": "Si3–O2", "group": "O(Si)", "length_ang": 1.703, "bond_order": 0.6, "charge": -1.03, "hydrogen_bonds_accepted": 0, "angle_from_the_leaving_atom": 176}, {"atoms": "Si3–Si4", "group": "SiH₃", "length_ang": 2.333, "bond_order": 0.94, "charge": 0.29, "angle_from_the_leaving_atom": 79}, {"atoms": "Si3–O10", "group": "OH", "length_ang": 1.692, "bond_order": 0.67, "charge": -0.87, "hydrogen_bonds_accepted": 1, "angle_from_the_leaving_atom": 85}, {"atoms": "Si3–H14", "group": "H", "length_ang": 1.482, "bond_order": 0.86, "charge": -0.19, "angle_from_the_leaving_atom": 77}]}, {"point": "intermediate 2", "what": "an intermediate with the bond broken and a new group on the centre", "molecules": "Si₃H₈O₂ + SiH₃⁻ + NH₄⁺ + 3 H₂O", "free_energy_at_25_C_kJ_per_mol": {"ωB97M-V": 39.6, "PBE0-D3(BJ)": 42.3, "r²SCAN-D4": 38.8, "LC-ωPBE-D3(BJ)": 54.3, "ωB97M-V in C-PCM": 45.6}, "energy_without_thermal_terms_by_ωB97M-V_kJ_per_mol": -27.8, "centre": "Si3", "centre's_charge": 1.18, "centre's_neighbours": [{"atoms": "Si3–Si5", "group": "SiH₃, which leaves", "length_ang": 4.06, "bond_order": 0, "charge": -0.25}, {"atoms": "Si3–O2", "group": "O(Si)", "length_ang": 1.662, "bond_order": 0.7, "charge": -1.0, "hydrogen_bonds_accepted": 1, "angle_from_the_leaving_atom": 84}, {"atoms": "Si3–Si4", "group": "SiH₃", "length_ang": 2.353, "bond_order": 0.93, "charge": 0.32, "angle_from_the_leaving_atom": 84}, {"atoms": "Si3–O8", "group": "OH", "length_ang": 1.65, "bond_order": 0.77, "charge": -0.9, "hydrogen_bonds_accepted": 1, "angle_from_the_leaving_atom": 49}, {"atoms": "Si3–H14", "group": "H", "length_ang": 1.48, "bond_order": 0.9, "charge": -0.17, "angle_from_the_leaving_atom": 155}]}, {"point": "saddle 3", "what": "Between the two ends of its descents, H27 moves from O8 to Si5.", "unstable_mode_per_cm": "974i", "that_mode_mostly_changes": ["O8–H27", "Si5–H27"], "free_energy_at_25_C_kJ_per_mol": {"ωB97M-V": 42.9, "PBE0-D3(BJ)": 41.6, "r²SCAN-D4": 31.6, "LC-ωPBE-D3(BJ)": 54.8, "ωB97M-V in C-PCM": 49.1}, "energy_without_thermal_terms_by_ωB97M-V_kJ_per_mol": -16.5, "centre": "Si3", "centre's_charge": 1.17, "centre's_neighbours": [{"atoms": "Si3–Si5", "group": "SiH₃, which leaves", "length_ang": 3.986, "bond_order": 0, "charge": -0.06}, {"atoms": "Si3–O2", "group": "O(Si)", "length_ang": 1.673, "bond_order": 0.68, "charge": -1.01, "hydrogen_bonds_accepted": 1, "angle_from_the_leaving_atom": 87}, {"atoms": "Si3–Si4", "group": "SiH₃", "length_ang": 2.344, "bond_order": 0.95, "charge": 0.35, "angle_from_the_leaving_atom": 156}, {"atoms": "Si3–O8", "group": "OH", "length_ang": 1.631, "bond_order": 0.84, "charge": -0.95, "hydrogen_bonds_accepted": 1, "angle_from_the_leaving_atom": 46}, {"atoms": "Si3–H14", "group": "H", "length_ang": 1.49, "bond_order": 0.86, "charge": -0.2, "angle_from_the_leaving_atom": 80}], "other_changing_bonds": [{"atoms": "Si5–H27", "length_ang": 1.9, "bond_order": 0.47}, {"atoms": "O8–H27", "length_ang": 1.183, "bond_order": 0.44}]}, {"point": "the products' complex", "molecules": "Si₃H₇O₂⁻ + SiH₄ + NH₄⁺ + 3 H₂O", "free_energy_at_25_C_kJ_per_mol": {"ωB97M-V": -77.7, "PBE0-D3(BJ)": -62.5, "r²SCAN-D4": -77.8, "LC-ωPBE-D3(BJ)": -70.6, "ωB97M-V in C-PCM": -70.3}, "energy_without_thermal_terms_by_ωB97M-V_kJ_per_mol": -135.5, "centre": "Si3", "centre's_charge": 1.21, "centre's_neighbours": [{"atoms": "Si3–Si5", "group": "SiH₄, which leaves", "length_ang": 4.085, "bond_order": 0, "charge": 0.56}, {"atoms": "Si3–O2", "group": "O(Si)", "length_ang": 1.667, "bond_order": 0.68, "charge": -1.01, "hydrogen_bonds_accepted": 0}, {"atoms": "Si3–Si4", "group": "SiH₃", "length_ang": 2.362, "bond_order": 0.91, "charge": 0.28}, {"atoms": "Si3–O8", "group": "O", "length_ang": 1.604, "bond_order": 0.92, "charge": -1.03, "hydrogen_bonds_accepted": 3}, {"atoms": "Si3–H14", "group": "H", "length_ang": 1.492, "bond_order": 0.85, "charge": -0.22}]}], "barrier": {"at_25_C_kJ_per_mol": {"ωB97M-V": 51.9, "PBE0-D3(BJ)": 53.7, "r²SCAN-D4": 50.7, "LC-ωPBE-D3(BJ)": 64.2, "ωB97M-V in C-PCM": 60.8}, "range_over_the_methods_kJ_per_mol": 13.5, "that_range_as_percent_of_ωB97M-V's_barrier": 26, "by_ωB97M-V_it_runs": "from the separate reactants to saddle 2", "its_parts_by_ωB97M-V_kJ_per_mol": {"energy_in_a_vacuum": 61.0, "the_continuum": -79.1, "zero_point_energy": 11.2, "thermal_enthalpy": -2.0, "minus_T_times_entropy": 60.8}, "the_same_rise_by_the_structures'_B3LYP-D4_kJ_per_mol": 78.6}, "rates": [{"celsius": 25, "barrier_by_ωB97M-V_kJ_per_mol": 51.9, "log10_of_the_rate_per_second_with_1_mol_per_L_of_etchant": {"ωB97M-V": 3.7, "PBE0-D3(BJ)": 3.4, "r²SCAN-D4": 3.9, "LC-ωPBE-D3(BJ)": 1.5, "ωB97M-V in C-PCM": 2.1}, "log10_of_the_dilute_rate_constant_from_the_separate_reactants_by_ωB97M-V_L_per_mol_s": 3.7}, {"celsius": 80, "barrier_by_ωB97M-V_kJ_per_mol": 63.2, "log10_of_the_rate_per_second_with_1_mol_per_L_of_etchant": {"ωB97M-V": 3.5, "PBE0-D3(BJ)": 3.3, "r²SCAN-D4": 3.7, "LC-ωPBE-D3(BJ)": 1.7, "ωB97M-V in C-PCM": 2.2}}], "another_path": {"mechanism": "associative: the centre takes a new group, and the bond breaks afterwards", "points": ["the reactants' complex", "saddle 1", "intermediate 1", {"point": "saddle 4", "what": "Between the two ends of its descents, Si3–Si5 breaks and H27 moves from O8 to Si5.", "unstable_mode_per_cm": "51i", "that_mode_mostly_changes": ["Si3–Si5", "Si5–H27"], "free_energy_at_25_C_kJ_per_mol": {"ωB97M-V": 56.2, "PBE0-D3(BJ)": 60.4, "r²SCAN-D4": 60.4, "LC-ωPBE-D3(BJ)": 71.6, "ωB97M-V in C-PCM": 61.7}, "energy_without_thermal_terms_by_ωB97M-V_kJ_per_mol": -11.9, "centre": "Si3", "centre's_charge": 1.14, "centre's_neighbours": [{"atoms": "Si3–Si5", "group": "SiH₃, which leaves", "length_ang": 3.386, "bond_order": 0.16, "charge": -0.26}, {"atoms": "Si3–O2", "group": "O(Si)", "length_ang": 1.676, "bond_order": 0.68, "charge": -1.0, "hydrogen_bonds_accepted": 1, "angle_from_the_leaving_atom": 175}, {"atoms": "Si3–Si4", "group": "SiH₃", "length_ang": 2.337, "bond_order": 0.95, "charge": 0.33, "angle_from_the_leaving_atom": 74}, {"atoms": "Si3–O8", "group": "OH", "length_ang": 1.682, "bond_order": 0.68, "charge": -0.87, "hydrogen_bonds_accepted": 2, "angle_from_the_leaving_atom": 75}, {"atoms": "Si3–H14", "group": "H", "length_ang": 1.481, "bond_order": 0.87, "charge": -0.18, "angle_from_the_leaving_atom": 77}], "other_changing_bonds": [{"atoms": "Si5–H27", "length_ang": 2.549, "bond_order": 0.07}]}, "the products' complex"], "barrier_at_25_C_kJ_per_mol": {"ωB97M-V": 56.2, "PBE0-D3(BJ)": 60.4, "r²SCAN-D4": 60.4, "LC-ωPBE-D3(BJ)": 71.6, "ωB97M-V in C-PCM": 61.7}}, "net_reaction": {"about": "That bond's reaction with the neutral reagent, between separate molecules in the continuum with no explicit water, each at 1 mol/L but for water, which is pure. Against eight measured equilibria, ωB97M-V's net reactions are 28 kJ/mol (109%) too favourable for the four in which HF replaces a borate's OH, and 6 (47%) off on average for the rest.", "smiles": "O + [SiH3]O[SiH]([SiH3])[SiH3] >> O[SiH]([SiH3])O[SiH3] + [SiH4]", "free_energy_at_25_C_kJ_per_mol": {"ωB97M-V": -109.8, "PBE0-D3(BJ)": -87.8, "r²SCAN-D4": -102.6, "LC-ωPBE-D3(BJ)": -94.9, "CCSD(T)": -103.9, "ωB97M-V in C-PCM": -113.9}, "energy_without_thermal_terms_by_ωB97M-V_kJ_per_mol": -95.8}, "starts_in_the_search": 10294, "series": ["SiH–SiH₃, with SiH₃ or OSiH₃ on the centre, in which what changes is the number of OSiH₃ groups on the centre", "SiH(OSiH₃)(SiH₃)–SiH₃ with each etchant"], "structures_ang": {"the separate cluster": ["Si -1.988 0.115 1.607", "O -0.361 0.259 1.408", "Si 0.910 0.146 0.347", "Si 0.977 -1.999 -0.621", "Si 0.717 1.803 -1.314", "H -2.421 -1.257 1.243", "H -2.692 1.095 0.742", "H -2.300 0.384 3.029", "H 2.152 0.371 1.133", "H 2.162 -2.101 -1.514", "H 1.068 -3.056 0.421", "H -0.248 -2.240 -1.430", "H 0.690 3.165 -0.717", "H -0.537 1.604 -2.089", "H 1.871 1.711 -2.247"], "the reactants' complex": ["Si 2.880 -0.095 -1.268", "O 1.400 0.271 -0.620", "Si 0.729 0.780 0.826", "Si 0.538 3.123 0.802", "Si 2.032 0.052 2.647", "O -3.569 -0.214 0.257", "N 0.013 -3.048 0.506", "O -2.682 1.680 -1.534", "O -0.799 -0.074 -2.467", "O -2.013 -2.115 -1.133", "H 2.658 -1.043 -2.382", "H 3.730 -0.712 -0.221", "H 3.527 1.140 -1.771", "H -0.620 0.167 0.908", "H -0.020 3.595 2.097", "H 1.874 3.743 0.602", "H -0.361 3.568 -0.297", "H 3.367 0.707 2.634", "H 2.225 -1.422 2.621", "H 1.331 0.425 3.905", "H -4.526 -0.314 0.145", "H -3.316 0.532 -0.342", "H -0.059 -2.683 1.459", "H 0.940 -2.785 0.163", "H 0.010 -4.068 0.586", "H -1.950 1.124 -1.907", "H -2.241 2.450 -1.144", "H -1.220 -0.867 -2.041", "H 0.003 0.077 -1.933", "H -1.294 -2.450 -0.517", "H -2.590 -1.540 -0.582"], "saddle 1": ["Si 0.613 -4.175 0.833", "O 0.038 -2.642 0.811", "Si 0.401 -1.128 0.107", "Si 0.454 -1.532 -2.200", "Si 2.471 -0.526 1.024", "O -2.140 2.036 2.158", "N 0.444 2.829 0.969", "O 0.741 1.122 -0.844", "O -3.303 1.137 -0.163", "O -1.487 1.866 -2.047", "H 1.930 -4.255 0.148", "H 0.774 -4.626 2.238", "H -0.336 -5.087 0.145", "H -0.748 -0.331 0.585", "H 0.415 -2.998 -2.486", "H 1.698 -1.003 -2.821", "H -0.705 -0.924 -2.908", "H 3.064 -1.646 1.814", "H 3.455 -0.170 -0.035", "H 2.357 0.639 1.944", "H -2.600 1.719 1.340", "H -2.698 2.753 2.496", "H 1.200 2.807 1.657", "H 0.387 3.779 0.593", "H -0.446 2.616 1.451", "H 0.636 2.002 0.067", "H 1.554 1.292 -1.341", "H -3.306 0.168 -0.137", "H -2.655 1.370 -0.879", "H -1.601 1.346 -2.857", "H -0.609 1.562 -1.661"], "intermediate 1": ["Si -1.657 1.378 -2.570", "O -1.005 0.423 -1.423", "Si 0.522 0.367 -0.307", "Si 2.009 1.249 -1.905", "Si -0.650 1.803 1.141", "O 1.950 0.108 0.873", "N -2.601 -1.483 -0.235", "O 3.813 -1.716 0.140", "O -1.624 -1.915 2.363", "O 0.996 -1.356 2.901", "H -1.218 2.794 -2.444", "H -1.305 0.920 -3.943", "H -3.142 1.343 -2.450", "H 0.335 -1.105 -0.249", "H 2.801 2.370 -1.321", "H 2.997 0.211 -2.321", "H 1.380 1.767 -3.154", "H 0.092 2.228 2.364", "H -1.916 1.164 1.606", "H -1.060 3.049 0.430", "H 2.371 0.916 1.204", "H -3.576 -1.172 -0.174", "H -2.027 -0.755 -0.739", "H -2.221 -1.634 0.732", "H -2.570 -2.366 -0.756", "H 4.035 -1.509 -0.779", "H 3.140 -1.030 0.393", "H -0.671 -1.704 2.540", "H -2.121 -1.360 2.983", "H 1.520 -2.170 2.937", "H 1.402 -0.816 2.167"], "saddle 2": ["Si -1.366 0.810 -3.151", "O 0.216 0.706 -2.752", "Si 1.218 0.702 -1.374", "Si 0.632 2.672 -0.271", "Si 3.102 0.657 0.913", "O -0.255 -0.087 2.553", "N -0.519 -2.795 1.927", "O -1.717 -1.922 -0.501", "O -2.449 0.319 0.934", "O 0.706 -0.806 -0.803", "H -1.900 -0.526 -3.522", "H -2.169 1.336 -2.015", "H -1.522 1.721 -4.313", "H 2.545 0.704 -2.034", "H -0.355 3.526 -1.010", "H 1.852 3.506 -0.088", "H 0.040 2.424 1.070", "H 2.945 0.982 2.392", "H 4.207 1.632 0.558", "H 3.923 -0.617 1.042", "H -1.005 0.186 1.968", "H 0.538 0.300 2.144", "H -1.069 -3.302 2.629", "H 0.366 -3.290 1.772", "H -0.331 -1.812 2.253", "H -1.047 -2.731 1.032", "H -2.104 -2.328 -1.291", "H -2.321 -0.460 0.344", "H -2.453 1.082 0.337", "H -0.843 -1.544 -0.776", "H 1.133 -1.045 0.034"], "intermediate 2": ["Si 0.737 1.599 -1.386", "O -0.757 1.411 -0.690", "Si -2.086 0.421 -0.805", "Si -2.608 0.058 -3.070", "Si 0.672 -2.494 -1.419", "O -0.368 2.046 2.176", "N 1.883 -0.965 1.884", "O -1.805 -0.992 0.000", "O -0.856 -0.684 2.542", "O 2.373 1.797 2.173", "H 1.205 2.964 -1.058", "H 1.678 0.596 -0.842", "H 0.621 1.434 -2.854", "H -3.178 1.102 -0.074", "H -2.984 1.342 -3.722", "H -1.464 -0.529 -3.813", "H -3.764 -0.873 -3.167", "H 1.997 -2.379 -0.659", "H 0.781 -3.976 -1.757", "H 1.174 -1.937 -2.744", "H -0.598 2.062 1.229", "H -0.585 1.124 2.445", "H 0.886 -0.988 2.192", "H 1.952 -1.348 0.930", "H 2.206 0.031 1.906", "H 2.458 -1.533 2.515", "H -1.058 -1.567 -0.432", "H -1.366 -1.144 3.225", "H -1.302 -0.877 1.680", "H 2.750 2.298 1.434", "H 1.403 1.999 2.159"], "saddle 3": ["Si 0.987 1.792 -1.381", "O -0.503 1.538 -0.701", "Si -1.878 0.661 -1.072", "Si -3.638 1.538 0.203", "Si 0.549 -2.186 -2.450", "O 2.669 0.966 2.085", "N 2.001 -1.587 1.094", "O -1.657 -0.915 -0.713", "O -0.721 -1.340 1.764", "O -0.052 1.343 2.190", "H 0.838 2.040 -2.835", "H 1.585 2.972 -0.718", "H 1.849 0.606 -1.169", "H -2.091 0.841 -2.536", "H -3.398 1.309 1.652", "H -3.793 3.002 -0.019", "H -4.919 0.875 -0.168", "H 1.886 -2.381 -1.754", "H 0.381 -3.554 -3.076", "H 1.004 -1.385 -3.651", "H 1.711 1.212 2.144", "H 3.064 1.614 1.482", "H 2.071 -1.710 0.075", "H 2.384 -0.654 1.378", "H 0.994 -1.626 1.375", "H 2.525 -2.336 1.558", "H -0.839 -1.445 -1.383", "H -1.266 -1.953 2.278", "H -1.155 -1.254 0.870", "H -0.261 1.618 1.278", "H -0.328 0.398 2.202"], "the products' complex": ["Si 0.480 1.512 -2.669", "O -0.488 0.408 -1.935", "Si -1.563 0.160 -0.686", "Si -3.169 1.886 -0.806", "Si 1.632 -2.200 -1.640", "O 2.297 -1.987 2.027", "N 1.735 0.685 1.219", "O -0.843 0.138 0.747", "O -1.495 1.891 2.646", "O -0.426 -2.120 2.058", "H -0.313 2.704 -3.064", "H 1.568 1.941 -1.754", "H 1.071 0.888 -3.876", "H -2.195 -1.152 -1.012", "H -4.219 1.726 0.240", "H -2.541 3.223 -0.602", "H -3.863 1.923 -2.126", "H 2.274 -0.926 -1.240", "H 2.605 -3.308 -1.463", "H 0.440 -2.461 -0.804", "H 2.120 -0.225 1.554", "H 2.626 -2.127 2.927", "H 0.702 0.533 0.979", "H 1.827 1.393 1.954", "H 2.250 0.996 0.390", "H -0.758 -2.848 1.512", "H 1.239 -2.129 -3.068", "H 1.316 -2.133 2.083", "H -1.289 1.222 1.935", "H -0.628 -1.286 1.535", "H -2.392 1.673 2.938"], "saddle 4": ["Si -1.956 -0.157 -2.230", "O -0.981 -0.761 -1.035", "Si -0.924 -0.779 0.640", "Si 0.181 -2.734 1.289", "Si -0.615 -0.626 4.008", "O -0.901 2.927 -0.374", "N 2.218 0.891 -0.830", "O -0.050 0.627 0.939", "O 0.965 2.909 -2.376", "O 1.528 -1.509 -2.192", "H -3.130 0.515 -1.623", "H -1.181 0.809 -3.043", "H -2.402 -1.278 -3.088", "H -2.329 -0.661 1.094", "H 1.576 -2.432 1.702", "H -0.529 -3.414 2.401", "H 0.256 -3.702 0.153", "H 0.336 -1.491 4.828", "H -0.796 0.493 5.031", "H -1.899 -1.386 4.319", "H -0.886 3.699 0.211", "H -0.604 2.172 0.184", "H 2.173 -0.021 -1.331", "H 3.172 1.077 -0.506", "H 1.891 1.651 -1.470", "H 1.562 0.849 -0.028", "H 0.071 0.664 1.919", "H 0.539 2.502 -3.146", "H 0.245 2.987 -1.701", "H 1.846 -2.383 -1.919", "H 0.625 -1.437 -1.823"]}, "run_times": ["search by a learned potential (OrbMol-v2) plus a model of solvation (31 atoms): 1,275 s on 32 vCPUs (AMD EPYC).", "convergence of saddles, with the descents to their ends, by B3LYP-D4 in C-PCM water, in PySCF, 4 runs (31 atoms): 843 to 1,744 s each on 8 vCPUs (AMD EPYC, Intel Xeon).", "relaxation of the lowest candidates by B3LYP-D4 in C-PCM water, in PySCF, 4 runs (31 atoms): 635 to 788 s each on 8 vCPUs (AMD EPYC, Intel Xeon).", "vibrations by B3LYP-D4 in C-PCM water, in PySCF, 9 runs (31 atoms): 501 to 849 s each on 32 vCPUs (AMD EPYC, Intel Xeon).", "def2-TZVPD single points in PySCF, in four functionals in SMD water, and in ωB97M-V also in C-PCM and a vacuum, 14 runs (3 to 31 atoms): 18 to 3,036 s each on 4 vCPUs (AMD EPYC, Intel Xeon).", "search by a learned potential (OrbMol-v2) plus a model of solvation, 3 runs (13 to 16 atoms): 121 to 433 s each on 16 vCPUs (AMD EPYC).", "relaxation of the lowest candidates by B3LYP-D4 in C-PCM water, in PySCF, 5 runs (3 to 16 atoms): 15 to 197 s each on 4 vCPUs (AMD EPYC).", "vibrations by B3LYP-D4 in C-PCM water, in PySCF (15 atoms): 179 s on 16 vCPUs (Intel Xeon).", "vibrations by B3LYP-D4 in C-PCM water, in PySCF, 4 runs (3 to 16 atoms): 7 to 267 s each on 4 vCPUs (AMD EPYC).", "search by a learned potential (OrbMol-v2) plus a model of solvation, 2 runs (3 to 5 atoms): 10 to 16 s each on 4 vCPUs (AMD EPYC)."]}